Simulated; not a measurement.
{"formula": "SrTl2Po2", "space_group": "R-3m", "property": "effective masses", "method": {"name": "r²SCAN+rVV10 without spin–orbit coupling or phonons, as the bare bands' conductivity masses, averaged over each edge's carriers at 300 K", "program": "The DFT code and BoltzTraP2 26.3.1"}, "notes": ["A carrier's mass is the harmonic mean over directions.", "The distance to the next band is the least at one k-point, among the states within 0.1 eV of the edge.", "Spin–orbit coupling on its heavy atoms can change the masses markedly.", "Coordinates of k are in the reciprocal axes of the conventional cell.", "The remaining notes are on the crystal's structure and ground state.", "Nearly all the compounds of Po from which the hull is built are copies of like elements' compounds, so a missing competing phase is likelier than usual.", "The ground state's two gaps alone don't show whether spin–orbit coupling has inverted the bands.", "Without spin–orbit coupling, the gap in r²SCAN+rVV10 of a compound of Pb, Bi or Po can be far wider than the real one, as it is in PbTe and Bi₂Te₃.", "With spin–orbit coupling a gap in r²SCAN+rVV10 is usually too narrow, unless the bands are inverted, so it needn't be nearer the real one than the gap without."], "caution": "Some of these results are doubtful; see the notes after them.", "values": {"electron_mass_mₑ": 0.32, "electron_masses_by_direction_mₑ": {"in the ab plane": 0.27, "along c": 0.48}, "electron_density_of_states_mass_mₑ": 1.3, "effective_density_of_conduction_states_at_300_K_per_cm3": 3.5e+19, "conduction_bottom_at": "near k = (0.42, 0, 1)", "distance_to_the_next_conduction_band_eV": 0.52, "hole_mass_mₑ": 0.34, "hole_masses_by_direction_mₑ": {"in the ab plane": 0.28, "along c": 0.59}, "hole_density_of_states_mass_mₑ": 0.34, "effective_density_of_valence_states_at_300_K_per_cm3": 4.9e+18, "valence_top_at": "Γ", "distance_to_the_next_valence_band_eV": 0.86}, "structure": {"cell": {"a": 4.832, "c": 28.005}, "sites": [["Sr", "3a", 0, 0, 0], ["Tl", "6c", 0, 0, 0.201], ["Po", "6c", 0, 0, 0.4037]], "relaxed_in": "r²SCAN+rVV10", "starting_structure": "a guess, made by putting other elements into another crystal's structure, with its cell estimated from like compounds, by learned potentials and a fit to DFT's volumes"}, "ground_state": {"method": "r²SCAN+rVV10", "program": "dft", "energy_above_hull_meV_per_atom": 20, "magnetic_order": "none"}, "notes_on_the_results": {"notes": ["Spin–orbit coupling may invert these bands, which would make these masses false."], "on_the_method": {"known_error": "Spin–orbit coupling takes much of this crystal's gap, so these masses can be far off, which our tests don't cover."}}, "run_times": {"this_property": ["r²SCAN+rVV10 single point with band energies, 2 runs (5 atoms, 50 k-points): 8 s (bands at 1 k-point) and 13 s (bands at 42 k-points) on 4 vCPUs (Intel Xeon).", "r²SCAN+rVV10 single point with band energies, 5 runs (5 atoms, 50 k-points): from 9 s (bands at 256 k-points) to 17 s (bands at 320 k-points) on 16 vCPUs (Intel Xeon), summing to 68 s.", "BoltzTraP2, band interpolation and Boltzmann transport (5 atoms, 2 bands, 777 irreducible k-points): 25 s on 4 vCPUs (Intel Xeon).", "Together these used 21 vCPU-minutes."]}}